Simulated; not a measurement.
{"material": "amorphous SiO₂/largely crystalline HfO₂ with an oxide layer of 50% Be and 50% La, at 3.6×10¹⁴ cations/cm²", "family": "thinner and thicker dipole layers between amorphous silica and largely crystalline hafnia", "design": {"dopant": "La", "codopant": "Be", "share": 50, "cations": 4}, "added_cations_1e14_per_cm2": {"Be": 1.81, "La": 1.81}, "method": "Learned potentials made this structure. NEP89 quenched the two films, and PET-MAD relaxed them, and then, with every mass set to 25 u, melted the middle of the stack at 5000 K, held it at 3200 K for 4.5 ps, cooled it to 1400 K in 9 ps and then to 100 K, and relaxed it. r²SCAN at 500 eV (PAW, Γ point, dipole correction) then relaxed it for up to 12 steps, towards 0.12 eV/Å. Atoms tagged 0 stayed where the potentials put them, and those tagged 2 moved as one body. The undoped stacks' and crystalline oxides' values were calculated beforehand in the DFT code, with the same PAW files. A threshold shift is the vacuum step of a blank, which is the same stack with a layer of HfO₂, less this stack's. The blank's layer has as many cations as this one. What HSE06 adds to the blank is taken from a blank with eight. No cell was tested for whether bonds still join the silica to the hafnia.", "check_against_measurements": "At this dose the method failed its check. With La, Al and Y, mean shifts from the blank were 0.165 V off, where predicting no shift gives 0.166, though the three came out in the measured order. From the stack with no layer, which wasn't the check's zero, they were 0.05 V off. The measured values were interpolated or scaled from other doses, and the other elements and quantities are unchecked at this one. No measured shift was compared for Be. Measured with La alone, in other stacks: −55 mV for each 10¹⁴/cm² (Suarez-Segovia et al., IEEE Electron Device Letters), and −0.35 V from a cap of unknown dose (Sato et al., VLSI Symposium 2008).", "limits": "There is no silicon channel, gate metal or fixed charge, and the layer was put at the interface by hand. The potentials have no explicit long-range electrostatics. PET-MAD's energies favour large dipoles more than r²SCAN's do, so it probably exaggerates differences between layers. The slab's free faces can set its gap. The melt's height is fixed by an assumed volume for each oxide, which the added thickness mostly repeats.", "note": "This is one small glass. Its step scatters from glass to glass by 0.6 to 1.2 V, depending on the layer, so only the mean of many is a prediction. A state's shares are as the DFT code divides it among the atoms, and another division would give other shares.", "zero_of_the_shifts": "The blank only adds HfO₂ to HfO₂, which should shift nothing, yet its vacuum step lies 0.21 ± 0.05 V from that of the stack with no layer, for an unknown cause. So the zero of these shifts is unsure by about that much, and those from the blank were mostly more negative than the measured ones.", "threshold_shift_of_all_cells_V": {"mean": -0.301, "standard_error": 0.077, "cells": 127, "mean_from_the_stack_with_no_layer": -0.089}, "r2SCAN": {"vacuum_step_hafnia_less_silica_eV": -1.242, "slab_gap_eV": 4.075, "highest_filled_state_shares": {"Si": 0.0, "O": 0.94, "Hf": 0.04, "Be": 0.0, "La": 0.02}, "lowest_empty_state_shares": {"Si": 0.0, "O": 0.35, "Hf": 0.53, "Be": 0.0, "La": 0.12}, "threshold_shift_V": 0.175, "largest_force_left_eV_per_angstrom": 0.104, "dopants": {"Be": {"effective_coordination_number": 3.34, "oxygen_bond_angstrom": 1.581, "share_of_its_oxygens_on_Si": 0.5, "share_of_its_oxygens_on_Hf": 0.67}, "La": {"effective_coordination_number": 4.88, "oxygen_bond_angstrom": 2.401, "share_of_its_oxygens_on_Si": 0.09, "share_of_its_oxygens_on_Hf": 1.0}}, "Si_O_Si_bridges": 42, "oxygens_on_one_Si": 11, "O_O_bonds": 0}, "structure_from_the_learned_potentials": {"cell_angstrom": [10.5, 10.5, 28.0], "elements": "Si Si Si O O Si O Si O O O O O Si O Si O Si O O O Si O O Si O O O O O Si Si Si O Si Si O Si O O O O Si O Si O O O O O Si Si O O O Si Si O O O Si O O Si O O O O O O O O Hf O O O Hf O O O O O O O O O O O Hf Hf O O O O Hf O Hf Hf Hf Hf Hf O O O O Hf O Hf O Hf Hf O O O O Hf O O Hf O Hf Hf Hf O O Hf Hf O Hf Hf O O O O Hf O O O O O O O O O O Be O Be La O La O O", "tags": "100000100111101010100010000011111100110000011010001111111110111101101000122212212212222111111221112121211212122211211122211221112212212111221221111111111", "positions_angstrom": [[4.396, 5.454, 12.127], [4.351, 6.326, 9.08], [2.448, 8.462, 8.231], [2.838, 4.144, 6.391], [7.627, 9.33, 5.533], [5.653, 1.527, 7.98], [5.136, 0.779, 9.315], [7.677, 0.293, 6.227], [6.146, 0.677, 6.661], [0.636, 4.52, 13.516], [8.346, 9.661, 16.705], [4.101, 6.102, 10.673], [5.03, 2.798, 16.861], [7.079, 5.138, 6.333], [7.856, 10.334, 11.733], [1.261, 4.443, 6.64], [2.008, 2.009, 9.165], [0.442, 7.311, 6.581], [4.737, 8.963, 10.741], [1.574, 8.473, 6.847], [0.241, 3.421, 5.839], [9.214, 2.897, 6.156], [9.072, 4.866, 11.973], [8.537, 1.519, 5.497], [8.112, 7.9, 6.163], [5.745, 7.101, 8.921], [7.882, 7.853, 7.784], [10.353, 6.924, 8.032], [0.727, 3.804, 10.826], [10.407, 0.071, 12.045], [10.499, 7.754, 9.485], [9.274, 10.328, 10.9], [9.003, 6.376, 11.364], [10.421, 6.6, 10.604], [7.291, 6.694, 8.773], [4.309, 4.074, 7.069], [6.286, 4.036, 14.475], [6.964, 0.458, 12.901], [3.362, 9.729, 8.579], [4.557, 2.524, 7.382], [8.149, 4.062, 5.772], [8.451, 0.153, 7.645], [8.473, 1.536, 8.514], [9.52, 8.997, 9.984], [4.065, 10.252, 9.902], [7.405, 5.312, 7.925], [1.464, 8.403, 9.505], [3.285, 7.091, 8.145], [7.002, 2.208, 8.583], [9.685, 7.836, 5.729], [4.152, 9.59, 12.143], [10.376, 3.934, 12.199], [7.876, 6.464, 10.223], [2.934, 5.237, 12.776], [9.796, 2.522, 12.718], [10.444, 1.118, 13.308], [5.607, 3.07, 13.351], [9.155, 1.142, 9.928], [1.432, 1.452, 13.817], [4.376, 4.826, 8.504], [2.026, 5.183, 14.093], [3.754, 8.823, 13.479], [5.116, 3.971, 12.083], [1.24, 3.297, 9.393], [0.984, 4.418, 8.26], [3.255, 0.192, 11.283], [4.408, 2.202, 13.996], [9.368, 2.627, 7.754], [7.167, 10.321, 14.399], [7.318, 6.586, 5.599], [1.026, 5.926, 6.003], [5.529, 4.662, 6.144], [5.814, 6.522, 18.304], [3.712, 6.443, 20.681], [6.199, 1.196, 22.44], [3.712, 9.942, 20.683], [6.396, 2.562, 18.315], [6.241, 6.443, 20.483], [0.994, 6.439, 20.504], [5.098, 4.632, 18.796], [6.198, 4.694, 22.437], [3.399, 1.189, 22.501], [0.68, 9.897, 16.823], [8.639, 8.191, 22.503], [0.953, 4.689, 22.46], [6.199, 8.199, 22.433], [8.968, 2.936, 20.689], [1.688, 6.648, 14.667], [6.46, 9.826, 18.38], [0.91, 8.081, 15.796], [2.736, 4.17, 15.202], [10.196, 4.759, 18.866], [3.297, 0.009, 15.529], [6.241, 9.95, 20.479], [2.25, 6.44, 22.084], [9.438, 8.486, 14.846], [0.832, 6.429, 18.429], [6.054, 6.002, 14.957], [10.086, 1.188, 20.984], [9.72, 10.095, 18.145], [7.492, 9.941, 22.068], [9.478, 0.766, 14.544], [0.995, 9.941, 20.503], [5.312, 10.012, 16.804], [2.129, 4.804, 18.176], [2.25, 2.938, 22.083], [8.775, 7.508, 12.431], [10.083, 4.688, 20.986], [7.132, 5.881, 16.932], [7.491, 6.44, 22.07], [2.25, 9.94, 22.084], [8.968, 9.939, 20.687], [10.183, 8.251, 18.899], [10.426, 1.324, 18.813], [6.243, 2.939, 20.481], [0.742, 3.112, 18.136], [10.153, 6.811, 16.734], [4.988, 0.982, 18.89], [7.491, 2.937, 22.07], [3.399, 8.19, 22.5], [4.83, 4.692, 20.964], [2.804, 1.895, 15.123], [3.742, 4.243, 17.106], [0.996, 2.934, 20.501], [3.714, 2.941, 20.685], [8.24, 7.526, 16.46], [5.168, 9.601, 14.87], [2.06, 7.69, 17.376], [4.829, 8.194, 20.962], [4.831, 1.192, 20.964], [6.267, 8.0, 15.368], [0.955, 8.191, 22.461], [8.637, 4.687, 22.501], [4.64, 5.965, 16.522], [10.084, 8.19, 20.986], [7.674, 0.861, 18.558], [0.091, 3.308, 16.358], [8.138, 6.261, 14.71], [0.955, 1.192, 22.461], [8.641, 1.187, 22.502], [7.825, 3.169, 17.203], [8.969, 6.44, 20.691], [3.398, 4.692, 22.499], [4.836, 8.264, 18.825], [2.456, 2.226, 17.201], [8.659, 10.043, 15.091], [6.853, 2.073, 12.916], [8.822, 7.395, 13.882], [3.103, 10.222, 17.888], [5.274, 6.334, 13.162], [8.708, 3.543, 15.278], [7.354, 7.968, 18.302], [5.418, 10.432, 12.813]]}, "structure_after_r2SCAN": {"cell_angstrom": [10.5, 10.5, 28.0], "elements": "Si Si Si O O Si O Si O O O O O Si O Si O Si O O O Si O O Si O O O O O Si Si Si O Si Si O Si O O O O Si O Si O O O O O Si Si O O O Si Si O O O Si O O Si O O O O O O O O Hf O O O Hf O O O O O O O O O O O Hf Hf O O O O Hf O Hf Hf Hf Hf Hf O O O O Hf O Hf O Hf Hf O O O O Hf O O Hf O Hf Hf Hf O O Hf Hf O Hf Hf O O O O Hf O O O O O O O O O O Be O Be La O La O O", "tags": "100000100111101010100010000011111100110000011010001111111110111101101000122212212212222111111221112121211212122211211122211221112212212111221221111111111", "positions_angstrom": [[4.335, 5.45, 12.098], [4.351, 6.326, 9.08], [2.448, 8.462, 8.231], [2.838, 4.144, 6.391], [7.627, 9.33, 5.533], [5.653, 1.527, 7.98], [5.136, 0.786, 9.318], [7.677, 0.293, 6.227], [6.146, 0.677, 6.661], [0.573, 4.498, 13.466], [8.284, 9.693, 16.668], [4.063, 6.12, 10.657], [4.94, 2.847, 16.767], [7.079, 5.138, 6.333], [7.846, 10.326, 11.707], [1.261, 4.443, 6.64], [1.964, 1.973, 9.104], [0.442, 7.311, 6.581], [4.72, 8.961, 10.717], [1.574, 8.473, 6.847], [0.241, 3.421, 5.839], [9.214, 2.897, 6.156], [9.031, 4.833, 11.916], [8.537, 1.519, 5.497], [8.112, 7.9, 6.163], [5.745, 7.101, 8.921], [7.882, 7.853, 7.784], [10.353, 6.924, 8.032], [0.698, 3.753, 10.8], [10.402, 0.052, 12.036], [10.504, 7.747, 9.486], [9.271, 10.319, 10.887], [9.006, 6.359, 11.347], [10.428, 6.586, 10.598], [7.291, 6.694, 8.773], [4.309, 4.074, 7.069], [6.24, 4.051, 14.404], [6.933, 0.466, 12.851], [3.362, 9.729, 8.579], [4.557, 2.524, 7.382], [8.149, 4.062, 5.772], [8.451, 0.153, 7.645], [8.473, 1.536, 8.514], [9.521, 8.989, 9.974], [4.056, 10.26, 9.893], [7.405, 5.312, 7.925], [1.468, 8.392, 9.507], [3.285, 7.091, 8.145], [7.002, 2.208, 8.583], [9.685, 7.836, 5.729], [4.122, 9.584, 12.112], [10.327, 3.898, 12.153], [7.88, 6.475, 10.213], [2.858, 5.231, 12.708], [9.737, 2.495, 12.681], [10.418, 1.115, 13.285], [5.563, 3.073, 13.29], [9.16, 1.14, 9.923], [1.398, 1.487, 13.783], [4.376, 4.826, 8.504], [1.955, 5.185, 14.027], [3.723, 8.832, 13.454], [5.057, 3.973, 12.028], [1.221, 3.267, 9.366], [0.984, 4.418, 8.26], [3.233, 0.196, 11.263], [4.376, 2.195, 13.939], [9.368, 2.627, 7.754], [7.13, 10.359, 14.362], [7.318, 6.586, 5.599], [1.026, 5.926, 6.003], [5.529, 4.662, 6.144], [5.702, 6.583, 18.231], [3.607, 6.496, 20.602], [6.095, 1.249, 22.361], [3.608, 9.995, 20.603], [6.298, 2.63, 18.224], [6.137, 6.496, 20.404], [0.89, 6.492, 20.425], [5.002, 4.676, 18.721], [6.094, 4.747, 22.358], [3.295, 1.242, 22.422], [0.621, 9.906, 16.756], [8.534, 8.244, 22.424], [0.849, 4.742, 22.381], [6.094, 8.252, 22.354], [8.864, 2.989, 20.609], [1.596, 6.649, 14.587], [6.396, 9.895, 18.317], [0.835, 8.091, 15.721], [2.679, 4.201, 15.142], [10.1, 4.802, 18.788], [3.241, 0.035, 15.476], [6.136, 10.003, 20.4], [2.146, 6.493, 22.004], [9.35, 8.501, 14.811], [0.749, 6.455, 18.357], [5.996, 6.008, 14.921], [9.982, 1.24, 20.904], [9.676, 10.134, 18.07], [7.387, 9.994, 21.989], [9.461, 0.752, 14.518], [0.891, 9.994, 20.423], [5.269, 10.052, 16.733], [2.043, 4.838, 18.124], [2.146, 2.991, 22.004], [8.782, 7.484, 12.417], [9.979, 4.74, 20.907], [7.045, 5.923, 16.902], [7.387, 6.493, 21.991], [2.146, 9.993, 22.005], [8.864, 9.992, 20.607], [10.095, 8.282, 18.819], [10.349, 1.373, 18.734], [6.139, 2.992, 20.401], [0.667, 3.152, 18.067], [10.088, 6.821, 16.666], [4.902, 1.027, 18.807], [7.387, 2.99, 21.99], [3.294, 8.243, 22.42], [4.726, 4.745, 20.885], [2.776, 1.919, 15.089], [3.656, 4.288, 17.05], [0.891, 2.987, 20.422], [3.61, 2.994, 20.605], [8.169, 7.551, 16.436], [5.137, 9.622, 14.819], [1.989, 7.704, 17.292], [4.724, 8.247, 20.883], [4.727, 1.245, 20.884], [6.223, 8.018, 15.306], [0.85, 8.244, 22.381], [8.533, 4.74, 22.422], [4.559, 6.002, 16.453], [9.98, 8.243, 20.906], [7.582, 0.94, 18.486], [0.037, 3.354, 16.284], [8.078, 6.258, 14.684], [0.851, 1.245, 22.381], [8.537, 1.24, 22.423], [7.718, 3.215, 17.098], [8.864, 6.492, 20.612], [3.293, 4.744, 22.419], [4.714, 8.328, 18.746], [2.384, 2.269, 17.147], [8.606, 10.053, 15.054], [6.804, 2.079, 12.836], [8.761, 7.389, 13.866], [3.043, 10.194, 17.829], [5.193, 6.333, 13.14], [8.666, 3.571, 15.189], [7.239, 8.019, 18.25], [5.398, 10.421, 12.756]]}, "run_times": ["melt and quench of 2 cells with the learned potential PET-MAD, 64 runs (153 atoms): 1,815 to 4,744 s each on 4 vCPUs (AMD EPYC, Intel Xeon).", "r²SCAN relaxation, 127 runs (153 atoms): 96 to 649 s each on 16 vCPUs (AMD EPYC, Intel Xeon).", "HSE06 single point, 4 runs (153 atoms): 370 to 755 s each on 16 vCPUs (AMD EPYC, Intel Xeon)."]}